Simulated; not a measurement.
{"formula": "HfZr7", "space_group": "Immm", "property": "optical response and colour of a metal", "method": {"name": "r²SCAN", "program": "dft", "known_error": "In our tests on 21 metals, its reflectance near 633 nm missed the measured one by 4 percentage points in the median, but by 19 to 28 in copper, TiN and AuAl₂, and in an earlier test by 38 in VN."}, "notes": ["The spectrum is that of independent particles, without local fields or spin–orbit coupling. The free electrons' damping isn't calculated, but taken as 0.1 eV. The transitions between bands are smeared by 0.1 eV, and their lifetimes, which would smooth peaks and dips, are left out.", "A reflectance is a flat surface's at normal incidence, and the colour is that of its mirror reflection in daylight. They and ε are means over polarisations. The film is free-standing and has that mean ε, and the sunlight is AM1.5G. The sphere is far smaller than the wavelength, and a value for a range is a mean over photon energy.", "The lowest plasmon is taken as the first energy at which ε₁ rises through zero with an ε₂ under 2, or under 5 if that zero is sharp. The strongest peak of energy loss can lie far higher. Over 8 eV ε₁ often grazes zero, so the plasmon can be many eV wide, and another zero could have counted. Its energy hasn't been tested against measurement."], "values": {"unscreened_plasma_energy_of_free_electrons_eV": 2.87, "least_unscreened_plasma_energy_over_polarisations_eV": 2.7, "polarisation_of_plasmon_and_onset": "none, as they are those of the mean ε", "lowest_plasmon_eV": 16.36, "interband_onset_eV": null, "reflectance_percent": {"450 nm": 59, "550 nm": 59, "633 nm": 61, "650 nm": 61}, "permittivity_at_633_nm": {"ε1": -3.8, "ε2": 26}, "interband_ε2": {"0.5 eV": 89, "0.75 eV": 61, "1 eV": 47, "1.25 eV": 39, "1.5 eV": 30, "2 eV": 25, "3 eV": 17, "5 eV": 7.2}, "plasmonic_quality_−ε1/ε2_at_633_nm": 0.14, "colour_CIELAB": {"L*": 81, "a*": 1, "b*": 1, "C*": 2}, "sunlight_absorbed_by_an_opaque_piece_percent": 38, "daylight_through_a_10_nm_film_percent": 19, "width_of_hyperbolic_range_eV": 0.0, "absorption_of_a_small_sphere_in_water_um2_per_um3": {"400 to 700 nm": 13, "700 to 1350 nm": 4.2}, "mean_interband_ε2_from_800_to_2500_nm": 50}, "structure": {"cell": {"a": 3.138, "b": 9.931, "c": 11.855}, "sites": [["Hf", "2a", 0, 0, 0], ["Zr", "2d", 0.5, 0, 0.5], ["Zr", "4j", 0.5, 0, 0.2435], ["Zr", "8l", 0, 0.2427, 0.3742]], "relaxed_in": "r²SCAN", "starting_structure": "a calculated one from the Alexandria database"}, "ground_state": {"method": "r²SCAN", "program": "dft", "energy_above_hull_meV_per_atom": 37, "magnetic_order": "none"}, "notes_on_the_results": {"notes": ["The free electrons' plasma energy is 2.87 eV (3.0 along a, 2.9 along b and 2.7 along c). With the transitions between bands, the lowest plasmon lies at 16.36 eV, where the mean ε₁ rises through zero and ε₂, with the free electrons' part, is 0.43.", "The mean ε₂ of the transitions between bands is already over 1 at 0.3 eV, the lowest energy that is looked at, so no onset is given. A clear window, in which it stays under 1 just above the plasmon, is looked for only where the plasmon lies under 5 eV.", "At 633 nm, by axis, ε is 3.5 + 25i along a, −7.1 + 29i along b and −7.8 + 25i along c. Depending on the polarisation, it reflects 55% along a, 64% along b and 64% along c, a contrast of 9 points.", "The absorption of a small sphere of it in water has no strong, clear peak between 0.5 and 5 eV, but rises to 75 μm² per μm³ by 5 eV. The sphere's plasmon needs ε₁ near −3.5 and a small ε₂.", "From 1.12 eV to 2.54 eV, ε₁ is negative for one polarisation and positive for another, and that is the widest of several such stretches. But to count as hyperbolic it has to be larger in size than ε₂ in both, and no such range is 0.05 eV wide. Within that stretch it comes nearest at 1.68 eV, where ε is 6.4 + 24i along a, −2.3 + 30i along b and −8.1 + 31i along c."]}, "run_times": {"this_property": ["r²SCAN single point with independent-particle optics (8 atoms, 375 k-points, 150 bands, k·p interpolation between the k-points): 2.3 min on 4 vCPUs (AMD EPYC)."]}}